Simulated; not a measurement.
{"material": "amorphous Sb₄₅Se₅₅", "family": "infrared chalcogenide glasses", "design": {"base": "Se", "second": "Sb", "second_percent": 45, "third": null, "third_percent": 0, "fourth": null, "fourth_percent": 0}, "nominal_atomic_percent": {"Sb": 45.0, "Se": 55.0}, "method": "One cell of this glass, which learned potentials quenched from the melt and DFT then relaxed. One cell's values scatter about the glass's. The melts were cooled under a load, which was chosen to bring six trial glasses near their measured densities. So fast a quench leaves more disorder than a real glass has, and the composition may really crystallise or unmix. VASP then calculated the cells in r²SCAN+rVV10 at one k-point, without spin. A cell counts as relaxed if no force is over 0.15 eV/Å. A learned potential proposes how the ions follow a strain or a field, and directions in which it slides are pinned. That can leave one cell's modulus a fifth too high. The moduli are Voigt's averages, an upper bound. Neighbours are counted within 0.4 Å of the sum of their covalent radii but not across four-membered rings, and their means are over the atoms. The mean bond length averages each kind of bond's median. The formation energy is from the elements' crystals and molecules, whose runs had their own cutoff and k-meshes, with no correction. The electrons' responses are plain r²SCAN's. The spectrum is of independent electrons on a finer mesh, with the empty bands raised by HSE06's shift. Tauc's line is fitted where α is 100,000 to 400,000 per cm. The index is at 1550 nm, from that spectrum alone. The index leaves out the defects' absorption, below the Tauc gap or under 0.25 eV in r²SCAN. A nearly gapless cell's index can be a fifth from the others'.", "check_against_measurements": {"summary": "Against measurements on chalcogenide films and glasses, this method's mean error, and its root-mean-square error in a change, were: density 3% low and 4% (32 cases, and 1 with no value); Young's modulus 14% low and 20% (32 cases); index 7% high and 11% (18 cases); dielectric constant κ 4% high and 24% (8 cases, and 2 with no value); Tauc gap 22% low and 29% (27 cases). Over amorphous materials of all sorts, they were 1% high and 2% for 50 bond lengths, and 1% high and 13% for 53 coordination numbers. Between like materials the Tauc gap did no better than predicting no change. There were too few cases to judge dielectric constant κ. No formation energy or thermal conductivity was compared.", "properties": {"density": {"bar": "met", "least_change_taken_as_resolved": "10%"}, "Young's modulus": {"bar": "missed, with an error in a change of 20%, against a bar of 13% and 44% for predicting no change", "least_change_taken_as_resolved": "22%"}, "refractive index": {"bar": "missed, with an error in a change of 11%, against a bar of 3.5% and 22% for predicting no change", "least_change_taken_as_resolved": "13%"}, "mean bond length": {"bar": "missed, with an error in a change of 2.7% among films, against a bar of 2% and 22% for predicting no change", "least_change_taken_as_resolved": "4%"}, "mean coordination number": {"bar": "missed, with an error in a change of 13% (15% among films), against a bar of 10% and 69% for predicting no change", "least_change_taken_as_resolved": "17%"}}, "failed": {"Tauc gap, between like materials": "an error in a change of 29%, against a bar of 9% and 24% for predicting no change"}}, "atoms_in_the_cell": {"Sb": 46, "Se": 56}, "density_g_per_cm3": 5.414, "youngs_modulus_gpa": 24.326, "mean_coordination": 2.588, "mean_bond_length_angstrom": 2.673, "formation_energy_ev_per_atom": -0.159, "static_dielectric_constant": 26.119, "refractive_index": 3.713, "tauc_gap_ev": 0.969, "bulk_modulus_gpa": 19.623, "shear_modulus_gpa": 9.404, "electronic_dielectric_constant": 13.757, "hse06_gap_between_levels_at_gamma_ev": 0.715, "failures": [], "structure_from_the_learned_potential": {"cubic_cell_side_angstrom": 14.515, "positions_angstrom": {"Sb": [[7.152, 8.314, 7.397], [11.936, 6.218, 14.22], [1.829, 9.535, 3.086], [3.144, 10.087, 13.272], [6.774, 2.907, 10.643], [8.959, 14.317, 0.583], [7.859, 0.98, 4.125], [12.249, 10.19, 2.523], [2.39, 7.261, 10.827], [0.493, 12.016, 0.567], [3.053, 3.671, 11.567], [9.931, 2.925, 3.43], [6.284, 11.423, 9.801], [10.18, 10.16, 4.621], [0.195, 10.762, 8.088], [1.846, 7.152, 6.343], [13.234, 3.967, 10.556], [2.959, 12.922, 1.892], [6.457, 3.409, 6.734], [6.436, 7.895, 10.909], [2.732, 3.744, 1.126], [1.61, 0.817, 4.734], [3.452, 12.708, 7.55], [9.344, 14.415, 12.166], [12.229, 11.824, 13.325], [13.548, 3.055, 6.984], [6.19, 4.256, 0.528], [6.202, 10.591, 4.481], [12.148, 7.677, 7.016], [1.749, 0.581, 7.657], [12.799, 5.279, 4.128], [9.019, 4.478, 14.154], [1.731, 6.437, 0.413], [7.456, 7.034, 3.288], [3.627, 3.893, 7.194], [10.83, 13.753, 6.027], [6.829, 0.766, 7.966], [8.57, 8.413, 14.327], [5.499, 13.899, 13.937], [12.832, 0.007, 9.841], [0.55, 0.827, 13.154], [12.764, 7.858, 10.814], [3.674, 4.266, 3.83], [14.437, 3.235, 1.63], [12.246, 14.284, 2.233], [10.955, 10.94, 9.505]], "Se": [[0.914, 9.456, 0.068], [9.946, 13.128, 8.574], [8.476, 6.699, 12.429], [1.758, 12.688, 12.958], [6.356, 7.262, 0.924], [11.342, 5.767, 10.27], [9.088, 2.97, 12.053], [13.916, 13.86, 7.435], [3.859, 7.407, 13.07], [0.503, 4.128, 4.842], [4.011, 1.69, 4.206], [6.258, 10.207, 12.139], [7.494, 4.616, 8.805], [6.353, 4.319, 3.242], [0.231, 0.553, 1.778], [11.966, 1.478, 4.31], [8.191, 9.811, 2.883], [13.552, 7.704, 4.825], [4.108, 12.855, 10.049], [3.967, 2.491, 9.425], [14.099, 3.331, 13.59], [13.463, 11.393, 10.337], [5.023, 9.32, 8.704], [0.469, 8.066, 8.431], [2.354, 12.85, 4.417], [6.776, 14.107, 11.664], [8.597, 8.594, 9.556], [5.471, 4.654, 12.076], [12.427, 10.447, 6.831], [9.924, 7.711, 5.545], [3.989, 6.379, 7.784], [11.613, 4.758, 6.488], [9.074, 1.286, 6.522], [4.01, 10.546, 2.024], [0.367, 4.573, 8.605], [12.285, 14.411, 13.286], [2.146, 9.808, 10.884], [3.256, 1.522, 12.892], [10.464, 2.484, 0.953], [2.588, 9.556, 5.697], [13.059, 12.377, 3.834], [7.153, 12.337, 0.612], [9.141, 13.212, 4.03], [5.469, 8.075, 4.655], [0.121, 6.44, 11.985], [0.568, 1.115, 10.544], [6.699, 1.347, 0.755], [5.534, 13.782, 6.316], [10.248, 7.197, 1.496], [11.667, 2.336, 9.091], [10.656, 11.476, 0.88], [7.706, 10.708, 6.619], [9.902, 11.61, 11.974], [13.761, 6.491, 1.547], [11.75, 8.587, 13.118], [2.718, 7.136, 2.722]]}}, "structure_relaxed_by_dft": {"cubic_cell_side_angstrom": 14.541, "positions_angstrom": {"Sb": [[7.317, 8.296, 7.322], [12.085, 6.219, 14.269], [1.815, 9.455, 2.909], [3.17, 10.087, 13.146], [6.741, 2.877, 10.728], [8.838, 14.253, 0.707], [7.782, 0.983, 3.89], [12.144, 10.067, 2.548], [2.195, 7.261, 10.744], [0.48, 11.986, 0.452], [3.089, 3.778, 11.788], [9.925, 2.832, 3.445], [6.485, 11.392, 9.906], [10.081, 10.324, 4.689], [0.064, 10.88, 8.02], [1.724, 7.224, 6.34], [13.113, 3.909, 10.576], [2.878, 12.992, 1.835], [6.271, 3.423, 6.779], [6.444, 7.863, 10.834], [2.755, 3.56, 1.297], [1.853, 0.916, 4.89], [3.649, 12.461, 7.487], [9.409, 14.366, 12.268], [12.297, 11.914, 13.311], [13.598, 3.153, 6.895], [6.305, 4.695, 0.629], [6.098, 10.689, 4.519], [11.92, 7.767, 7.087], [1.992, 0.337, 7.745], [12.539, 5.472, 4.162], [9.197, 4.461, 14.161], [1.733, 6.181, 0.43], [7.518, 7.24, 3.305], [3.43, 3.994, 7.295], [10.949, 14.017, 6.311], [6.801, 0.75, 7.902], [8.855, 8.455, 14.234], [5.489, 13.933, 13.931], [12.901, 0.03, 9.923], [0.697, 0.812, 13.185], [12.582, 7.774, 10.77], [3.803, 4.299, 3.9], [14.425, 3.064, 1.743], [12.206, 14.037, 2.503], [10.893, 10.996, 9.471]], "Se": [[0.944, 9.45, 14.487], [9.82, 13.215, 8.658], [8.485, 6.654, 12.46], [1.771, 12.657, 12.868], [6.44, 7.419, 0.868], [11.176, 5.669, 10.287], [9.094, 2.899, 12.091], [14.103, 13.912, 7.506], [3.748, 7.402, 12.918], [0.269, 4.371, 4.759], [4.338, 1.782, 4.496], [6.348, 10.097, 12.201], [7.518, 4.5, 8.839], [6.452, 4.545, 3.332], [0.183, 0.457, 1.911], [12.08, 1.472, 4.339], [8.15, 10.021, 2.889], [13.336, 7.884, 4.89], [4.312, 12.877, 9.943], [3.925, 2.742, 9.537], [14.379, 3.336, 13.687], [13.424, 11.351, 10.323], [5.173, 9.331, 8.76], [0.283, 8.151, 8.382], [2.466, 12.99, 4.405], [6.885, 13.952, 11.678], [8.704, 8.52, 9.541], [5.525, 4.698, 12.183], [12.243, 10.606, 6.869], [9.723, 7.598, 5.62], [3.861, 6.501, 7.791], [11.572, 4.805, 6.575], [8.863, 1.341, 6.315], [3.986, 10.622, 1.983], [0.316, 4.591, 8.71], [12.347, 14.497, 13.281], [2.025, 9.812, 10.81], [3.354, 1.471, 12.845], [10.446, 2.384, 0.944], [2.496, 9.582, 5.576], [13.549, 12.052, 3.588], [7.038, 12.294, 0.624], [9.771, 13.051, 4.168], [5.482, 8.125, 4.654], [14.453, 6.464, 12.036], [0.543, 1.246, 10.598], [6.753, 1.378, 0.549], [5.553, 13.812, 6.206], [10.264, 7.097, 1.503], [11.688, 2.244, 9.019], [10.727, 11.525, 0.875], [7.66, 10.804, 6.627], [9.943, 11.638, 12.039], [13.877, 6.484, 1.626], [11.708, 8.597, 13.179], [2.874, 7.112, 2.575]]}}, "run_times": ["melt and quench on a learned NEP in LAMMPS, and an anneal on PET-MAD-S 1.6, 6 runs (98 to 102 atoms): 977 to 1,271 s each on 4 vCPUs (AMD EPYC).", "r²SCAN+rVV10 relaxation in VASP, 6 runs (98 to 102 atoms): 710 to 2,126 s each on 16 vCPUs (AMD EPYC, Intel Xeon).", "r²SCAN response to a field in VASP, 4 runs (98 to 102 atoms): 1,260 to 3,046 s each on 16 vCPUs (AMD EPYC, Intel Xeon).", "r²SCAN+rVV10 force constants in VASP, 4 runs (98 to 102 atoms): 444 to 762 s each on 16 vCPUs (AMD EPYC, Intel Xeon).", "r²SCAN+rVV10 elastic constants in VASP, 6 runs (98 to 102 atoms): 619 to 2,160 s each on 16 vCPUs (AMD EPYC, Intel Xeon).", "HSE06 levels in VASP, 4 runs (98 to 102 atoms): 170 to 281 s each on 16 vCPUs (AMD EPYC).", "r²SCAN optical spectrum in VASP, 4 runs (98 to 102 atoms): 581 to 707 s each on 16 vCPUs (AMD EPYC)."]}